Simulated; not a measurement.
{"formula": "VZn7", "space_group": "Fm-3m", "property": "magnetic moments under pressure", "method": {"name": "r²SCAN, from cells of slightly less and more volume with the shape and atoms relaxed, at 0 K", "program": "dft", "known_error": "In our tests of r²SCAN on three strongly magnetic metals, the net moment's fall with pressure was within 12% of the measured one in two of them, but three times too small in YFe₂, and in 29 crystals whose d ln m/d ln V was 1 or more, another meta-GGA found no magnetic order in half, and typically differed by a factor of two in the rest."}, "notes": ["The remaining notes are on the crystal's structure and ground state.", "r²SCAN can give a metal moments that are too large, or that the real one lacks, and can choose the wrong order."], "caution": "The crystal's structure or ground state is in some doubt; see the notes after the results.", "values": {"log_moment_slope_with_log_volume": 4.58, "hydrostatic_bulk_modulus_GPa": 85.6}, "structure": {"cell": {"a": 7.687}, "sites": [["V", "4a", 0, 0, 0], ["Zn", "4b", 0.5, 0.5, 0.5], ["Zn", "24d", 0, 0.25, 0.25]], "relaxed_in": "r²SCAN", "starting_structure": "a calculated one from the Alexandria database"}, "ground_state": {"method": "r²SCAN", "program": "dft", "energy_above_hull_meV_per_atom": 28, "magnetic_order": "antiferromagnetic"}, "notes_on_the_results": {"notes": ["With 2% less and more volume (steps of 0.02 in ln V), and the shape and atoms relaxed, in the same magnetic order, the pressure changes by +1.73 and −1.69 GPa, which is a bulk modulus of 85.6 GPa.", "The integral of the spin density's size, which is 0.32 μB per atom, changes by −11.16% when squeezed and by +7.18% when stretched, so d ln m/d ln V is 4.58.", "The remaining notes are on the crystal's structure and ground state.", "In its magnetic order, a distortion strains the crystal by up to 1.2%, which is averaged out in the structure that is given."]}, "run_times": {"this_property": ["r²SCAN relaxation in a fixed cell, 7 runs (16 atoms, 392 k-points, spin-polarised, 1 step): 15 to 26 s each on 16 vCPUs (Intel Xeon), summing to 2.5 min."]}}